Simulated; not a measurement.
{"formula": "ScCrP", "space_group": "P-62m", "property": "relaxed structure and formation energy", "method": {"name": "r²SCAN", "program": "dft", "known_error": "On magnetic metals in our tests, it missed measured formation enthalpies by 0.08 eV per atom and volumes by 2% on average. Its competing phases and elements may have used any of our builds. Put on one zero, their energies agreed within 0.13 meV per atom in nine of ten, but about one magnetic run in fifty ended in another state."}, "notes": ["A learned potential took the relaxation's first steps, and DFT finished it. No distortion of lower symmetry was looked for, except any that an order of spins or orbitals brings, so the crystal may be unstable against one.", "The hull is built from a list of measured and predicted phases of these elements, in the same method. Most of those were relaxed by a learned potential and then loosely by DFT, which in a few left the potential's cell as it was.", "In our tests the cohesive energies of 22 transition metals missed by 0.4 eV per atom on average, and a compound carries its elements' errors in proportion.", "The states at the Fermi level are averaged over about 0.1 eV.", "A label such as P1 counts that element's sites, in the structure's order.", "Our list of phases has no other structure of this formula, so none was compared.", "r²SCAN puts the magnetic metals Cr, Fe and Co too low in energy beside many of their compounds, so one that has been made can seem unstable, most of all where that element is among its competing phases. In our tests, the formation energies of CoSb, Co₂P, Zr₂Co, HfCo₂, FeGe, FeSi and Cr₃Si lay about 0.1 to 0.2 eV per atom above measured ones, but those of Pt's alloys with Cr or Fe (CrPt₃, FePt, FePt₃ and Fe₃Pt) lay about as far below.", "A non-collinear magnetic order, of which none was calculated, may be lower.", "r²SCAN can give a metal moments that are too large, or that the real one lacks, and can choose the wrong order."], "caution": "Some of these results are doubtful; see the notes after them.", "values": {"formation_energy_eV_per_atom": -0.978, "energy_above_hull_meV_per_atom": 151, "cohesive_energy_eV_per_atom": 4.61, "band_gap_eV": 0.0, "states_at_fermi_level_per_eV_per_atom": 0.48, "unenhanced_sommerfeld_coefficient_mJ_per_K2_per_mol_of_atoms": 1.13, "density_g_per_cm3": 4.7, "volume_Å3_per_atom": 15.07, "magnetic_order": "antiferromagnetic", "kind_of_order_is_decided_in_this_method": true, "net_moment_μB_per_formula_unit": 0.0, "dimensions_of_bonding": 3, "is_polar": false, "nearest_neighbours_Å": {"Cr–P": 2.4, "Sc–P": 2.67}, "neighbours": {"Sc": "5 P (1 at 2.67 and 4 at 2.69 Å), 6 Cr (4 at 2.94 and 2 at 2.95 Å) and 4 Sc at 3.47 Å", "Cr": "4 P (2 at 2.40 and 2 at 2.56 Å), 2 Cr at 2.76 Å and 6 Sc (4 at 2.94 and 2 at 2.95 Å) [CrP₄ tetrahedron, angles 96 to 116°]", "P1": "6 Cr at 2.40 Å and 3 Sc at 2.67 Å [PCr₆Sc₃ tricapped trigonal prism]", "P2": "3 Cr at 2.56 Å and 6 Sc at 2.69 Å"}, "lowest_mixture_of_other_formulas": [{"formula": "ScP", "space_group": "Fm-3m", "share_of_atoms": 0.667, "formation_energy_eV_per_atom": -1.693, "structure_is_from": "the Materials Project"}, {"formula": "Cr", "share_of_atoms": 0.333}], "energy_above_that_mixture_meV_per_atom": 151}, "structure": {"cell": {"a": 6.598, "c": 3.598}, "sites": [["Sc", "3f", 0.4048, 0, 0], ["Cr", "3g", 0.7587, 0, 0.5], ["P", "1a", 0, 0, 0], ["P", "2d", "1/3", "2/3", 0.5]], "relaxed_in": "r²SCAN", "before_relaxation": {"source": "a calculated one from the Open Quantum Materials Database", "space_group": "P-62m", "cell": {"a": 6.536, "c": 3.603}, "sites": [["Sc", "3f", 0.4059, 0, 0], ["Cr", "3g", 0.7608, 0, 0.5], ["P", "1a", 0, 0, 0], ["P", "2d", "1/3", "2/3", 0.5]]}}, "notes_on_the_results": {"notes": ["Through its 5 P, Sc shares edges with 6 Sc and 6 Cr, and corners with 10 Sc (Sc–P–Sc 120 to 136°) and 6 Cr. Through its 4 P, Cr shares edges with 6 Sc and 2 Cr, and corners with 6 Sc and 10 Cr (Cr–P–Cr 97 to 141°).", "The formation energy is relative to hcp Sc (ferromagnetic in r²SCAN, unlike the real metal; the moments lower that metal by about 40 meV per Sc atom), antiferromagnetic bcc Cr and black P (measured enthalpies usually start from red P or else from white P, which lies higher).", "In its magnetic order, a distortion shifts atoms by up to 0.02 Å, which is averaged out in the structure that is given."]}, "run_times": {"relaxation_and_ground_state": ["The learned potential PET-OMat, first guess at the structure, which DFT may not use (9 atoms): 9 s on 4 vCPUs (AMD EPYC).", "r²SCAN single point, 8 runs: from 12 s (9 atoms, 112 k-points, spin-polarised) to 64 s (9 atoms, 896 k-points, spin-polarised) on 4 vCPUs (Intel Xeon), summing to 3.7 min.", "r²SCAN single point, 10 runs (spin-polarised): from 12 s (9 atoms, 1,024 k-points) to 92 s (18 atoms, 512 k-points) on 16 vCPUs, summing to 4.7 min.", "r²SCAN relaxation, 5 runs (spin-polarised): from 19 s (9 atoms, 360 k-points, 7 steps) to 51 s (9 atoms, 1,024 k-points, 5 steps) on 16 vCPUs, summing to 2.7 min.", "r²SCAN single point with band energies (18 atoms, 512 k-points, bands at 141 k-points, spin-polarised): 51 s on 16 vCPUs (AMD EPYC).", "Together these used 2.5 vCPU-hours."]}}